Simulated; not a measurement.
{"formula": "Cs3Y2BiSe6", "space_group": "C2/m", "property": "Bader charges", "method": {"name": "r²SCAN+rVV10, with Bader's analysis of the density", "program": "our DFT code", "known_error": "In our tests on over 100 crystals, our DFT code's and VASP's mean charges of an element differed by 0.01 e in the median, and by about 0.3 e at most, in perchlorates, where our DFT code's match a calculation with all the electrons."}, "notes": ["A Bader charge is not an oxidation state: in a salt it's usually smaller, and in an alloy it also counts how the atoms share the space.", "Our own script averages the atoms' charges, and gives any maximum of the density on a bond between two like atoms of a non-metal or metalloid to those atoms.", "The values leave out spin–orbit coupling.", "The remaining notes are on the crystal's structure and ground state.", "Without spin–orbit coupling, the gap in r²SCAN+rVV10 of a compound of Pb, Bi or Po can be far wider than the real one, as it is in PbTe and Bi₂Te₃.", "With spin–orbit coupling a gap in r²SCAN+rVV10 is usually too narrow, so it needn't be nearer the real one than the gap without."], "structure": {"cell": {"a": 7.367, "b": 12.755, "c": 8.659, "beta": 106.45}, "sites": [["Cs", "2a", 0, 0, 0], ["Cs", "4g", 0, 0.3359, 0], ["Y", "4h", 0, 0.1669, 0.5], ["Bi", "2d", 0, 0.5, 0.5], ["Se", "4i", 0.222, 0, 0.6882], ["Se", "8j", 0.2334, 0.3297, 0.6892]], "relaxed_in": "r²SCAN+rVV10", "starting_structure": "a calculated one from the Alexandria database"}, "values": {"mean_charges_e": {"Cs": 0.77, "Y": 1.98, "Bi": 1.2, "Se": -1.25}, "mean_basin_volumes_Å3": {"Cs": 37.0, "Y": 15.6, "Bi": 24.0, "Se": 37.3}}, "ground_state": {"method": "r²SCAN+rVV10", "program": "our DFT code", "energy_above_hull_meV_per_atom": 0, "magnetic_order": "none"}, "run_times": {"this_property": ["Our DFT code, r²SCAN+rVV10 single point with Bader charges (12 atoms, 100 k-points): 31 s on 16 vCPUs (Intel Xeon)."]}}